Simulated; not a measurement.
{"formula": "Cu3VTe3S", "space_group": "R3m", "property": "surface energy and band edges", "of": {"face": "(1 0 -1 1)", "terminations": ["Te, with S at 0.29 Å beneath it as cut", "Cu, with 2 Te at 1.49 Å beneath it as cut"]}, "method": {"name": "r²SCAN on a slab", "program": "dft"}, "notes": ["The slab's two sides differ, so its energy and stress are their means, and any pair of numbers is in the order of the terminations.", "The slab is bare and stoichiometric. A learned potential (PET-OMat) chose its cut.", "The values leave out spin–orbit coupling.", "The remaining notes are on the crystal's structure and ground state.", "r²SCAN puts Cu's and Ag's filled d levels too high, so such a compound's gap is typically 0.6 to 1.1 eV too narrow, and can close."], "caution": "Some of these results are doubtful; see the notes after them.", "structure": {"cell": {"a": 8.055, "c": 10.308}, "sites": [["Cu", "9b", 0.1599, 0.8401, 0], ["V", "3a", 0, 0, 0.1677], ["Te", "9b", 0.1727, 0.8273, 0.2496], ["S", "3a", 0, 0, 0.9538]], "relaxed_in": "r²SCAN", "starting_structure": "a calculated one, made by putting other elements into a structure from the Materials Project or the Crystallography Open Database and relaxing it with the learned potential PET-OMat", "slab": {"atoms": 32, "thickness_A": 23.1, "surface_cell": {"a": 5.78, "b": 5.78, "gamma": 91.7}}}, "values": {"mean_surface_energy_J_per_m2": null, "ionisation_energy_eV": null, "electron_affinity_eV": null}, "ground_state": {"method": "r²SCAN", "program": "dft", "energy_above_hull_meV_per_atom": 3, "magnetic_order": "none"}, "notes_on_the_results": {"notes": ["As cut, the slab seems to have an electric field inside, from a polar cut or from charge that passes between its sides, and it wasn't relaxed. Another termination of this face needn't have one. Such a field tilts a slab's levels, and makes its energy depend on its thickness. So its figures are unreliable, and none is given as a value.", "The cut breaks 3.0 Cu–S (2.28 Å) and 3.0 Cu–Te (2.58 Å) bonds per nm², besides 3.0 Cu–V (2.82 Å) contacts, for the two new faces together."], "on_the_method": {"known_error": "None applies, since it gives no value."}}, "run_times": {"this_property": ["The learned potential PET-OMat, first guess at the structure, which DFT may not use (8 atoms): 10 s on 4 vCPUs (AMD EPYC).", "The learned potential PET-OMat, screening and relaxations of candidate slabs, 3 runs (at most 128 atoms): from 63 s (1 face) to 4.0 min (12 faces) on 16 vCPUs, summing to 6.3 min.", "r²SCAN single point, 16 runs: from 19 s (16 atoms, 96 k-points) to 3.5 min (48 atoms, 49 k-points, cell with vacuum) on 16 vCPUs (Intel Xeon), summing to 23 min.", "r²SCAN single point, 7 runs: from 25 s (8 atoms, 150 k-points) to 5.6 min (8 atoms, 980 k-points) on 4 vCPUs (Intel Xeon), summing to 11 min.", "r²SCAN relaxation in a fixed cell, 9 runs (cell with vacuum): from 16 s (24 atoms, 12 k-points, 4 steps) to 2.5 min (64 atoms, 9 k-points, 4 steps) on 16 vCPUs, summing to 11 min.", "r²SCAN single point with band energies, 4 runs (cell with vacuum): from 2.9 min (40 atoms, 20 k-points, bands at 29 k-points) to 4.0 min (64 atoms, 16 k-points, bands at 16 k-points) on 16 vCPUs (Intel Xeon), summing to 14 min.", "r²SCAN single point with band energies (8 atoms, 108 k-points, bands at 1 k-point): 13 s on 4 vCPUs (Intel Xeon).", "HSE06 single point with band energies (8 atoms, 108 k-points, bands at 5 k-points): 52 s on 16 vCPUs (AMD EPYC).", "HSE06 single point (8 atoms, 108 k-points): 41 s on 16 vCPUs (AMD EPYC).", "HSE06 single point, 4 runs (cell with vacuum): from 1.7 min (24 atoms, 6 k-points) to 4.7 min (32 atoms, 9 k-points) on 16 vCPUs (Intel Xeon), summing to 12 min.", "Together these used 19 vCPU-hours.", "These runs were for 5 cuts of its faces together."]}}